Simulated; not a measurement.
{"formula": "K5SnSb3", "space_group": "P2_1/c", "property": "Bader charges", "method": {"name": "r²SCAN+rVV10, with Bader's analysis of the density", "program": "our DFT code", "known_error": "In our tests on over 100 crystals, our DFT code's and VASP's mean charges of an element differed by 0.01 e in the median, and by about 0.3 e at most, in perchlorates, where our DFT code's match a calculation with all the electrons."}, "notes": ["Sites are numbered by element in the order of the structure's list, and are given only where an element's atoms differ by 0.05 e or more.", "A Bader charge is not an oxidation state: in a salt it's usually smaller, and in an alloy it also counts how the atoms share the space.", "Our own script averages the atoms' charges, and gives any maximum of the density on a bond between two like atoms of a non-metal or metalloid to those atoms.", "The values leave out spin–orbit coupling.", "The remaining notes are on the crystal's structure and ground state.", "Without spin–orbit coupling, a narrow gap in r²SCAN+rVV10 of a compound of Sb, Te, Hg or Tl can be too wide as well as too narrow."], "values": {"mean_charges_e": {"K": 0.74, "Sn": 0.26, "Sb": -1.33}, "charges_of_unlike_sites_e": {"Sb1": -1.44, "Sb2": -1.43, "Sb3": -1.11}, "mean_basin_volumes_Å3": {"K": 25.2, "Sn": 29.8, "Sb": 60.9}}, "structure": {"cell": {"a": 9.79, "b": 8.614, "c": 18.785, "beta": 121.28}, "sites": [["K", "4e", 0.0014, 0.1787, 0.4214], ["K", "4e", 0.06, 0.5014, 0.7581], ["K", "4e", 0.2895, 0.003, 0.0897], ["K", "4e", 0.3188, 0.1665, 0.741], ["K", "4e", 0.4088, 0.5158, 0.0767], ["Sn", "4e", 0.3372, 0.6439, 0.4126], ["Sb", "4e", 0.0727, 0.74, 0.9194], ["Sb", "4e", 0.3474, 0.7353, 0.2706], ["Sb", "4e", 0.3554, 0.1923, 0.9346]], "relaxed_in": "r²SCAN+rVV10", "starting_structure": "a measured one from the Crystallography Open Database"}, "ground_state": {"method": "r²SCAN+rVV10", "program": "our DFT code", "energy_above_hull_meV_per_atom": 0, "magnetic_order": "none"}, "run_times": {"this_property": ["Our DFT code, r²SCAN+rVV10 single point with Bader charges (36 atoms, 36 k-points): 53 s on 16 vCPUs (AMD EPYC)."]}}